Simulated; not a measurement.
{"formula": "AuInTe2", "space_group": "Pbcn", "property": "spin–orbit splittings at the band edges", "method": {"name": "r²SCAN with spin–orbit coupling", "program": "dft", "known_error": "In our tests on 11 semiconductors with no atom heavier than tellurium, r²SCAN's split-off energies were typically 5% under the measured ones (in Carrier and Wei, arXiv:cond-mat/0403409), while its gaps are usually too narrow, and its spin splittings have had only one test against measurement (Sakano et al., arXiv:1205.3005)."}, "notes": ["The bands, and so the gap, were made self-consistent with spin–orbit coupling, with no atom moved.", "The crystal has an inversion, which with time reversal keeps every level twofold, so no band's spins are split.", "Coordinates of k are in the reciprocal axes of the conventional cell.", "The remaining notes are on the crystal's structure and ground state.", "The gap in r²SCAN+rVV10 is typically 20 to 30% too narrow, by our tests.", "With spin–orbit coupling a gap in r²SCAN+rVV10 is usually too narrow, so it needn't be nearer the real one than the gap without."], "values": {"r²SCAN_gap_without_the_coupling_eV": 1.33, "r²SCAN_gap_with_the_coupling_eV": 1.22, "valence_top_at": "Γ", "conduction_bottom_at": "near k = (0, 0.17, 0)", "valence_spin_splitting_meV": 0, "valence_spin_splitting_coefficient_α_eV_Å": 0, "conduction_spin_splitting_meV": 0, "conduction_spin_splitting_coefficient_α_eV_Å": 0}, "structure": {"cell": {"a": 6.305, "b": 12.98, "c": 6.225}, "sites": [["Au", "4c", 0, 0.0929, 0.25], ["In", "4c", 0, 0.7497, 0.25], ["Te", "8d", 0.2114, 0.3855, 0.041]], "relaxed_in": "r²SCAN+rVV10", "starting_structure": "a calculated one from the Open Quantum Materials Database"}, "ground_state": {"method": "r²SCAN+rVV10", "program": "dft", "energy_above_hull_meV_per_atom": 9, "magnetic_order": "none"}, "notes_on_the_results": {"notes": ["Without the coupling, the valence edge at Γ has three levels within 200 meV. With it, the second pair of levels there lies 17 meV lower than the first, and the third 461 meV lower. The closest fit to one threefold level has a split-off energy of 417 meV. That doesn't count as a value, since the fit misses one of the levels by 46 meV.", "Without the coupling, the conduction edge isn't a threefold level that lies clear of the other bands, so it gets no split-off energy."]}, "run_times": {"this_property": ["r²SCAN single point, 2 runs (16 atoms): 12 s (18 k-points) and 23 s (72 k-points) on 4 vCPUs (AMD EPYC).", "r²SCAN single point with band energies (16 atoms, 18 k-points, bands at 48 k-points): 20 s on 16 vCPUs (AMD EPYC).", "r²SCAN single point with band energies, 2 runs (16 atoms, 18 k-points): 18 s (bands at 7 k-points) and 23 s (bands at 24 k-points) on 4 vCPUs (AMD EPYC).", "r²SCAN+SOC single point with band energies (16 atoms, 18 k-points, with a search for the band edges over many further k-points): 25 s on 16 vCPUs (AMD EPYC).", "Together these used 17 vCPU-minutes."]}}